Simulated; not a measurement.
{"formula": "K2Li2PaS4", "space_group": "C2/m", "property": "band gap", "method": {"name": "HSE06, without phonons or spin–orbit coupling", "program": "dft", "known_error": "We have no test on such magnets, and in our tests on four magnetic dioxides of actinides HSE06 missed the measured gap by 0.3 eV on average."}, "notes": ["Whether the gap is direct is judged in the zone of the magnetic cell, which is twice as large as the crystal's primitive cell and folds its bands.", "Spin–orbit coupling, which is left out, splits a partly filled f shell, and may change this gap markedly.", "The remaining notes are on the crystal's structure and ground state.", "Few compounds of Pa have been made, so a missing competing phase is likelier than usual.", "A partly filled 5f shell has several states in r²SCAN, and a calculation can end in one that is up to 0.1 eV per atom above the lowest, with another gap and another ranking of the magnetic orders.", "r²SCAN puts the filled 5f levels of protactinium too high and the empty ones too low, so the real gap may be much wider than r²SCAN's.", "r²SCAN can choose the wrong magnetic order, or give one to a crystal that really has none."], "caution": "The crystal's structure or ground state is in some doubt; see the notes after the results.", "structure": {"cell": {"a": 14.845, "b": 4.113, "c": 7.49, "beta": 110.55}, "sites": [["K", "4i", 0.1391, 0, 0.5638], ["Li", "4i", 0.3168, 0, 0.0108], ["Pa", "2a", 0, 0, 0], ["S", "4i", 0.1965, 0, 0.1688], ["S", "4i", 0.4824, 0, 0.2332]], "relaxed_in": "r²SCAN", "starting_structure": "a calculated one from the Alexandria database"}, "values": {"band_gap_eV": 2.21, "gap_type": "direct", "least_direct_gap_eV": 2.21, "band_gap_with_spin_orbit_eV": null}, "ground_state": {"method": "r²SCAN", "program": "dft", "energy_above_hull_meV_per_atom": 9, "band_gap_eV": 0.83, "band_gap_with_spin_orbit_eV": 0.7, "magnetic_order": "antiferromagnetic"}, "notes_on_the_results": {"notes": ["HSE06 with spin–orbit coupling isn't set up here for magnets. The change that the coupling makes in r²SCAN would leave a gap of 2.08 eV, but what it does to this partly filled shell there needn't hold in HSE06.", "The remaining notes are on the crystal's structure and ground state.", "The ground state's moments on protactinium are the spins alone, without the orbital moments that spin–orbit coupling brings. The real moments on protactinium, and their order, may be quite different, or they may vanish."]}, "run_times": {"this_property": ["HSE06 single point with band energies, 2 runs (18 atoms, 3×3×3 k-mesh, bands at 10 k-points, spin-polarised): 5.7 to 10 min each on 32 vCPUs (Intel Xeon).", "PBEsol+U single point, 2 runs (18 atoms, 8 k-points, spin-polarised): 14 s to 2.7 min each on 4 vCPUs (Intel Xeon).", "PBEsol+U search for the lowest filling of the orbitals (18 atoms, 8 k-points, spin-polarised, light settings): 3.9 min on 4 vCPUs (Intel Xeon).", "Together these used 8.9 vCPU-hours."]}}